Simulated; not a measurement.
{"formula": "V4Rh2Pt3", "space_group": "C2/m", "property": "electric field gradients and quadrupole couplings", "method": {"name": "r²SCAN", "program": "dft", "known_error": "These runs use the DFT code's usual PAW data, as the ground state did."}, "notes": ["The gradients are for atoms at rest. Vzz is the tensor's principal value of largest size. A coupling is the size of eQVzz/h, for the isotope's tabulated quadrupole moment Q (Stone, IAEA, INDC(NDS)-0833, 2021). A site's number counts its element's sites in the structure's order.", "Spin–orbit coupling is left out, which can move the gradients at and beside Pt. In our tests it moved some heavy elements' by next to nothing, and Bi's in Bi₂Se₃ by over half.", "The gradients are those of the magnetic state, whose order, uneven filling of the orbitals or slight distortion can give a site a gradient or an asymmetry that the structure's symmetry forbids. Where it makes a site's atoms differ, the largest is given. An NQR line leaves out the hyperfine field of that order, which would split it.", "The remaining notes are on the crystal's structure and ground state.", "r²SCAN can give a metal moments that are too large, or that the real one lacks, and can choose the wrong order."], "caution": "Some of these results are doubtful; see the notes after them.", "structure": {"cell": {"a": 11.575, "b": 3.823, "c": 6.072, "beta": 107.95}, "sites": [["V", "4i", 0.2219, 0, 0.3142], ["V", "4i", 0.4501, 0, 0.68], ["Rh", "4i", 0.3324, 0, 0.9834], ["Pt", "2a", 0, 0, 0], ["Pt", "4i", 0.1135, 0, 0.6528]], "relaxed_in": "r²SCAN", "starting_structure": "a calculated one from the Alexandria database"}, "values": {"sites": {"V1": {"Vzz_1e21_V_per_m2": -0.82, "asymmetry": 0.02, "isotope": "51V", "quadrupole_coupling_size_MHz": 1.03, "highest_NQR_line_MHz": 0.22}, "V2": {"Vzz_1e21_V_per_m2": 1.58, "asymmetry": 0.88, "isotope": "51V", "quadrupole_coupling_size_MHz": 1.98, "highest_NQR_line_MHz": 0.389}, "Rh": {"Vzz_1e21_V_per_m2": -2.9, "asymmetry": 0.54}, "Pt1": {"Vzz_1e21_V_per_m2": 6.5, "asymmetry": 0.14, "Vzz_axis": "along c"}, "Pt2": {"Vzz_1e21_V_per_m2": 7.66, "asymmetry": 0.1, "Vzz_axis": "along b"}}}, "ground_state": {"method": "r²SCAN", "program": "dft", "energy_above_hull_meV_per_atom": 111, "magnetic_order": "antiferromagnetic"}, "notes_on_the_results": {"notes": ["By Löwdin's projections in the DFT code, Pt1's d orbitals hold 8.89 electrons, and dxy + dx²−y² − (dxz + dyz)/2 − dz² is −0.02, with z along the axis of Vzz; Pt2's d orbitals hold 8.89 electrons, and dxy + dx²−y² − (dxz + dyz)/2 − dz² is −0.01, with z along the axis of Vzz. These counts move charge from anions to cations, so they compare only between sites with like neighbours, and to about 0.03 electron. A positive imbalance makes Vzz more positive, but uneven p orbitals, which aren't counted, often outweigh it.", "The gradient at Pt1 and Pt2 is what is left of large parts that cancel.", "At V1, V2 and Rh, a coarser mesh of k-points may change the gradient by up to a quarter, or by 0.04 × 10²¹ V/m² where it is small.", "We haven't compared a gradient at Pt1 and Pt2 with measurement, so the known error doesn't cover it.", "Where the asymmetry is near 1, Vzz's sign and axis say little."]}, "run_times": {"this_property": ["r²SCAN single point with electric field gradients (9 atoms, 3,402 k-points, spin-polarised): 6.3 min on 16 vCPUs (Intel Xeon).", "r²SCAN single point with electric field gradients on a coarser k-mesh as a check (9 atoms, 1,617 k-points, spin-polarised): 3.1 min on 16 vCPUs (Intel Xeon).", "r²SCAN single point (9 atoms, 864 k-points, spin-polarised): 4.2 min on 16 vCPUs (Intel Xeon).", "Together these used 3.6 vCPU-hours."]}}